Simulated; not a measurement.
{"formula": "Cu2Zn3(AsO4)4", "space_group": "P1", "property": "electric field gradients and quadrupole couplings", "method": {"name": "r²SCAN", "program": "dft", "known_error": "In our tests on 74 crystals, 83 quadrupole couplings of various elements lay typically 10% from the measured ones, and within 25% four times in five, though small ones can be far off."}, "notes": ["The gradients are for atoms at rest. Vzz is the tensor's principal value of largest size. A coupling is the size of eQVzz/h, for the isotope's tabulated quadrupole moment Q (Stone, IAEA, INDC(NDS)-0833, 2021). A site's number counts its element's sites in the structure's order.", "The remaining notes are on the crystal's structure and ground state.", "The gap of an oxide of Zn, Cd, In or tetravalent Sn in r²SCAN is often half the real one."], "caution": "Some of these results are doubtful; see the notes after them.", "structure": {"cell": {"a": 5.305, "b": 6.887, "c": 9.246, "alpha": 81.32, "beta": 79.68, "gamma": 69.6}, "sites": [["Cu", "1a", 0, 0, 0], ["Cu", "1a", 0.4807, 0.0022, 0.4871], ["Zn", "1a", 0.1139, 0.6868, 0.6529], ["Zn", "1a", 0.3837, 0.312, 0.8619], ["Zn", "1a", 0.8445, 0.3523, 0.3469], ["As", "1a", 0.0269, 0.7853, 0.3188], ["As", "1a", 0.4658, 0.2244, 0.177], ["As", "1a", 0.5567, 0.7787, 0.8082], ["As", "1a", 0.9759, 0.2283, 0.676], ["O", "1a", 0.1742, 0.9923, 0.6145], ["O", "1a", 0.1858, 0.8635, 0.1523], ["O", "1a", 0.1822, 0.362, 0.6911], ["O", "1a", 0.251, 0.692, 0.4397], ["O", "1a", 0.228, 0.3299, 0.0648], ["O", "1a", 0.2771, 0.1634, 0.3411], ["O", "1a", 0.3294, 0.9954, 0.885], ["O", "1a", 0.3991, 0.6096, 0.7958], ["O", "1a", 0.6256, 0.3865, 0.1941], ["O", "1a", 0.6848, 0.8581, 0.6299], ["O", "1a", 0.6809, -0.0019, 0.1037], ["O", "1a", 0.7478, 0.3511, 0.564], ["O", "1a", 0.7911, 0.0224, 0.3759], ["O", "1a", 0.8045, 0.1705, 0.8451], ["O", "1a", 0.855, 0.6322, 0.3067], ["O", "1a", 0.859, 0.6894, 0.8646]], "relaxed_in": "r²SCAN", "starting_structure": "a calculated one from the Alexandria database"}, "values": {"sites": {"Cu1": {"Vzz_1e21_V_per_m2": -16.8, "asymmetry": 0.03, "Vzz_axis": "at 81° to its shortest bond (to O)", "isotope": "63Cu", "quadrupole_coupling_size_MHz": 89.6, "highest_NQR_line_MHz": 44.8}, "Cu2": {"Vzz_1e21_V_per_m2": -15.1, "asymmetry": 0.02, "Vzz_axis": "at 86° to its shortest bond (to O)", "isotope": "63Cu", "quadrupole_coupling_size_MHz": 80.1, "highest_NQR_line_MHz": 40.1}, "Zn1": {"Vzz_1e21_V_per_m2": -5.45, "asymmetry": 0.06, "isotope": "67Zn", "quadrupole_coupling_size_MHz": 16.1, "highest_NQR_line_MHz": 4.82}, "Zn2": {"Vzz_1e21_V_per_m2": -5.84, "asymmetry": 0.28, "isotope": "67Zn", "quadrupole_coupling_size_MHz": 17.2, "highest_NQR_line_MHz": 5.09}, "Zn3": {"Vzz_1e21_V_per_m2": 7.82, "asymmetry": 0.57, "isotope": "67Zn", "quadrupole_coupling_size_MHz": 23.1, "highest_NQR_line_MHz": 6.55}, "As1": {"Vzz_1e21_V_per_m2": 10.1, "asymmetry": 0.6, "isotope": "75As", "quadrupole_coupling_size_MHz": 76.2, "highest_NQR_line_MHz": 40.3}, "As2": {"Vzz_1e21_V_per_m2": -9.25, "asymmetry": 0.3, "isotope": "75As", "quadrupole_coupling_size_MHz": 69.6, "highest_NQR_line_MHz": 35.3}, "As3": {"Vzz_1e21_V_per_m2": -10.2, "asymmetry": 0.69, "isotope": "75As", "quadrupole_coupling_size_MHz": 76.8, "highest_NQR_line_MHz": 41.3}, "As4": {"Vzz_1e21_V_per_m2": -7.49, "asymmetry": 0.53, "isotope": "75As", "quadrupole_coupling_size_MHz": 56.3, "highest_NQR_line_MHz": 29.4}, "O1": {"Vzz_1e21_V_per_m2": -14.3, "asymmetry": 0.61, "isotope": "17O", "quadrupole_coupling_size_MHz": 8.85, "highest_NQR_line_MHz": 2.5}, "O2": {"Vzz_1e21_V_per_m2": 14.0, "asymmetry": 0.99, "isotope": "17O", "quadrupole_coupling_size_MHz": 8.68, "highest_NQR_line_MHz": 2.3}, "O3": {"Vzz_1e21_V_per_m2": 13.2, "asymmetry": 0.42, "isotope": "17O", "quadrupole_coupling_size_MHz": 8.15, "highest_NQR_line_MHz": 2.37}, "O4": {"Vzz_1e21_V_per_m2": 13.8, "asymmetry": 0.5, "isotope": "17O", "quadrupole_coupling_size_MHz": 8.52, "highest_NQR_line_MHz": 2.45}, "O5": {"Vzz_1e21_V_per_m2": 11.9, "asymmetry": 0.66, "isotope": "17O", "quadrupole_coupling_size_MHz": 7.39, "highest_NQR_line_MHz": 2.07}, "O6": {"Vzz_1e21_V_per_m2": -13.1, "asymmetry": 0.63, "isotope": "17O", "quadrupole_coupling_size_MHz": 8.1, "highest_NQR_line_MHz": 2.28}, "O7": {"Vzz_1e21_V_per_m2": -13.9, "asymmetry": 0.92, "isotope": "17O", "quadrupole_coupling_size_MHz": 8.6, "highest_NQR_line_MHz": 2.31}, "O8": {"Vzz_1e21_V_per_m2": 14.1, "asymmetry": 0.51, "isotope": "17O", "quadrupole_coupling_size_MHz": 8.71, "highest_NQR_line_MHz": 2.5}, "O9": {"Vzz_1e21_V_per_m2": 13.4, "asymmetry": 0.27, "isotope": "17O", "quadrupole_coupling_size_MHz": 8.31, "highest_NQR_line_MHz": 2.46}, "O10": {"Vzz_1e21_V_per_m2": -12.9, "asymmetry": 0.86, "isotope": "17O", "quadrupole_coupling_size_MHz": 7.98, "highest_NQR_line_MHz": 2.16}, "O11": {"Vzz_1e21_V_per_m2": -15.8, "asymmetry": 0.76, "isotope": "17O", "quadrupole_coupling_size_MHz": 9.79, "highest_NQR_line_MHz": 2.69}, "O12": {"Vzz_1e21_V_per_m2": 13.8, "asymmetry": 0.41, "isotope": "17O", "quadrupole_coupling_size_MHz": 8.55, "highest_NQR_line_MHz": 2.48}, "O13": {"Vzz_1e21_V_per_m2": -15.0, "asymmetry": 0.58, "isotope": "17O", "quadrupole_coupling_size_MHz": 9.28, "highest_NQR_line_MHz": 2.63}, "O14": {"Vzz_1e21_V_per_m2": -12.5, "asymmetry": 0.85, "isotope": "17O", "quadrupole_coupling_size_MHz": 7.74, "highest_NQR_line_MHz": 2.1}, "O15": {"Vzz_1e21_V_per_m2": 14.5, "asymmetry": 0.23, "isotope": "17O", "quadrupole_coupling_size_MHz": 8.97, "highest_NQR_line_MHz": 2.66}, "O16": {"Vzz_1e21_V_per_m2": 12.9, "asymmetry": 0.5, "isotope": "17O", "quadrupole_coupling_size_MHz": 7.99, "highest_NQR_line_MHz": 2.29}}}, "ground_state": {"method": "r²SCAN", "program": "dft", "energy_above_hull_meV_per_atom": 90, "magnetic_order": "none"}, "notes_on_the_results": {"notes": ["By Löwdin's projections, Cu1's d orbitals hold 9.13 electrons, and dxy + dx²−y² − (dxz + dyz)/2 − dz² is −0.74, with z along the axis of Vzz; Cu2's d orbitals hold 9.14 electrons, and dxy + dx²−y² − (dxz + dyz)/2 − dz² is −0.73, with z along the axis of Vzz. These counts move charge from anions to cations, so they compare only between sites with like neighbours, and to about 0.03 electron. A positive imbalance makes Vzz more positive, but uneven p orbitals, which aren't counted, often outweigh it.", "Where the asymmetry is near 1, Vzz's sign and axis say little."]}, "run_times": {"this_property": ["r²SCAN single point with electric field gradients (25 atoms, 140 k-points): 54 s on 16 vCPUs (Intel Xeon).", "r²SCAN single point (25 atoms, 140 k-points): 83 s on 16 vCPUs (Intel Xeon).", "Together these used 37 vCPU-minutes."]}}